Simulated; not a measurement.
{"material": "amorphous Al₄₅B₃₉Si₁₆ oxynitride with 46% N", "nominal_atomic_percent": {"Al": 19.7, "B": 17.07, "N": 25.86, "O": 30.36, "Si": 7.0}, "how_its_cells_were_made": "The learned potential PET-MAD-S 1.6 cooled 6 melts of about 100 atoms (starting temperature 3600 to 4200 K) at 100 to 120 K/ps, with its pressure corrected to DFT's, to 45% of their starting temperature, and then to 300 K in a few ps. VASP, in r²SCAN+rVV10 without spin, then relaxed each glass's atoms and volume at 0 K. Springs kept the hot anions from pairing. So fast a quench leaves more disorder than a real glass has, and the composition may really crystallise or unmix.", "caution": "Some of these results are doubtful; see the notes after them.", "cell": "Number 2 of 6. One cell's values scatter about the glass's.", "atoms_in_the_cell": {"Al": 21, "B": 18, "N": 27, "O": 32, "Si": 7}, "structure": {"method": "A learned potential's quench, last relaxed in r²SCAN+rVV10 by our DFT code.", "cubic_cell_side_angstrom": 10.509, "positions_angstrom": {"Al": [[8.5, 9.3, 0.37], [8.42, 6.78, 1.97], [10.31, 6.18, 8.22], [9.78, 9.3, 2.96], [1.5, 8.08, 8.09], [8.55, 3.64, 3.12], [8.75, 3.73, 6.21], [6.87, 10.03, 6.63], [4.34, 7.28, 3.81], [4.13, 4.34, 1.99], [7.97, 6.55, 7.24], [8.57, 1.62, 8.88], [4.57, 7.72, 7.06], [9.21, 9.07, 8.02], [5.21, 3.01, 9.63], [7.8, 4.25, 8.61], [0.76, 7.43, 0.73], [1.92, 0.51, 4.81], [2.12, 10.23, 0.2], [8.66, 1.28, 1.73], [4.27, 1.43, 6.61]], "B": [[8.82, 7.81, 4.83], [4.29, 1.13, 3.66], [10.27, 0.37, 9.94], [6.34, 8.27, 8.94], [2.89, 8.73, 5.85], [6.65, 1.94, 7.73], [5.79, 7.96, 1.76], [3.8, 1.6, 1.19], [6.14, 2.41, 2.66], [0.28, 1.66, 3.39], [0.57, 1.16, 7.58], [2.95, 9.97, 8.1], [5.48, 6.01, 8.14], [6.73, 7.22, 3.83], [1.11, 6.01, 5.7], [0.46, 8.9, 5.61], [3.39, 8.4, 1.66], [2.41, 2.6, 2.96]], "N": [[4.24, 5.88, 7.46], [5.73, 1.07, 3.14], [6.1, 8.61, 7.54], [7.77, 4.08, 4.68], [6.5, 4.47, 10.13], [3.37, 1.58, 2.59], [1.18, 5.19, 4.59], [9.74, 2.32, 2.79], [7.8, 2.73, 7.5], [9.64, 8.1, 1.37], [8.14, 10.13, 2.33], [6.67, 6.93, 1.28], [10.41, 1.28, 8.72], [7.34, 2.59, 1.8], [5.97, 8.44, 3.14], [5.68, 6.96, 9.23], [8.16, 7.2, 3.72], [5.85, 6.25, 4.32], [1.09, 6.53, 6.9], [10.01, 8.57, 4.62], [3.07, 8.74, 7.32], [3.77, 0.88, 4.97], [1.47, 2.3, 4.1], [2.36, 3.84, 2.34], [9.08, 5.05, 7.54], [1.79, 9.21, 5.18], [5.52, 3.69, 3.03]], "O": [[1.21, 1.02, 6.49], [3.21, 8.35, 2.95], [2.61, 3.69, 6.28], [8.93, 7.38, 8.49], [9.91, 9.5, 9.6], [6.63, 5.41, 7.63], [6.37, 1.77, 9.1], [0.62, 0.48, 0.52], [4.63, 8.3, 1.04], [2.22, 8.57, 0.85], [0.46, 0.27, 3.42], [0.2, 8.94, 7.04], [4.37, 2.76, 0.65], [8.78, 0.75, 10.51], [4.34, 5.48, 0.67], [8.7, 3.31, 9.98], [7.13, 8.95, 9.83], [0.88, 7.0, 9.45], [8.27, 7.77, 6.09], [8.51, 4.91, 1.7], [5.13, 3.95, 5.65], [1.99, 9.68, 9.05], [10.39, 3.24, 5.96], [4.44, 3.18, 7.97], [3.6, 0.55, 0.39], [3.54, 0.62, 7.95], [8.24, 10.49, 7.67], [3.47, 5.82, 3.21], [3.96, 7.96, 5.38], [7.12, 10.02, 4.93], [1.07, 6.21, 1.93], [6.0, 1.15, 6.8]], "Si": [[6.72, 10.09, 3.38], [7.71, 3.83, 0.68], [4.06, 4.32, 6.8], [6.11, 4.53, 4.42], [1.91, 5.35, 2.97], [5.75, 6.03, 0.15], [1.28, 3.55, 5.29]]}}, "density": {"method": "The volume that VASP's r²SCAN+rVV10 gave after the learned potential's quench.", "known_error": "It was 4% from the measured density (root mean square) in 45 oxide glasses and dense films.", "g_per_cm3": 2.64}, "thermal_conductivity": {"method": "Calculated by the harmonic theory of Allen and Feldman, in r²SCAN+rVV10 without spin, by our plane-wave PAW DFT code. That relaxed the cell's atoms again at its volume, to 0.003 eV/Å, and found its force constants by perturbation theory, at 500 eV and Γ. They were interpolated to 4×4×4 wavevectors, with the long-ranged forces of the Born charges. A mode's diffusivity sums its couplings to the others by the heat flux, and we gave that sum's delta function a Gaussian's standard deviation of 1.7 meV, which is four spacings of the lower half of the modes. The modes have Bose–Einstein statistics, and the structure is frozen at every temperature. Anharmonicity, the long free paths of sound waves, any electrons' heat and a film's interfaces are left out.", "known_error": "It usually reads low, and it failed its check on films. For about 55 bulk oxide glasses at room temperature, it gave a median 0.8 of the measured value, and 0.65 to 1.1 for eight in ten. About a quarter of those were measured as diffusivities, which we multiplied by our own heat capacities. For 19 oxide and nitride films the median was 0.8 too, but that range was 0.5 to 1.6, and it predicted the changes between one laboratory's films no better than assuming none. In–Zn and In–Ga–Zn oxides read 0.45 to 0.75, and no oxide of Hf or Zr could be checked. Other temperatures are nearly unchecked, and the cold values can be much lower still, as Si₃N₄'s was at 100 K.", "at_300_k_w_per_m_k": 1.09, "along_x_y_and_z_at_300_k_w_per_m_k": [1.09, 1.0, 1.17], "by_temperature_w_per_m_k": {"100 K": 0.437, "150 K": 0.676, "200 K": 0.856, "250 K": 0.989, "300 K": 1.09, "400 K": 1.22, "500 K": 1.3, "600 K": 1.35}}, "dielectric_response": {"method": "Perturbation theory in r²SCAN+rVV10 by our DFT code, on a shifted 2×2×2 mesh, with the ions' part from the harmonic modes at Γ. One soft mode can dominate that part in a cell.", "known_error": "These weren't themselves checked against measurements. In 356 oxide cells both constants were a median 2% above those of a method in VASP, whose static constant erred by about 25% against measured oxides. That one was 1.6 to 1.8 times too high for five of nine films with much La or Zr, and only 0.4 to 0.6 of the four highest measured constants, those of Nb₂O₅, SrTa₂O₆, LaLuO₃ and a bismuth borate.", "electronic_dielectric_constant": 3.14, "static_dielectric_constant": 7.26, "mean_born_charges_e": {"Al": 2.76, "B": 2.04, "N": -2.14, "O": -1.86, "Si": 3.24}}, "notes_on_the_results": {"caution": ["In this cell, as last relaxed in r²SCAN+rVV10 by our DFT code, boron has only two neighbours within 2 Å at 2 of 18 sites. The learned potential's fast quench often leaves such atoms, which a real glass needn't have. In r²SCAN+rVV10, cells with them typically have a harmonic mode at 1,800 to 2,100 cm⁻¹, which cells without them lack."]}, "run_times": ["r²SCAN+rVV10 relaxation, perturbation theory with a field and Allen–Feldman sums in our DFT code (105 atoms): 378 s on 16 vCPUs (AMD EPYC)."]}